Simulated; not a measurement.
{"formula": "NiTeF6", "space_group": "R-3", "property": "magnetic ground state among collinear orders", "method": {"name": "r²SCAN+U (U = 2.4 eV on Ni)", "program": "dft", "known_error": "On oxides and halides with a U in our tests, it told rightly whether a magnet has a net moment or is an antiferromagnet in 158 of 184, missed measured ordered moments by 0.3 μB on average, and gave an order to 10 of 11 that really have none. Its competing phases and elements may have used any of our builds. Put on one zero, their energies agreed within 0.13 meV per atom in nine of ten, but about one magnetic run in fifty ended in another state."}, "notes": ["The moments are spins alone, and a site's is that within a sphere whose radius is about 0.4 of its atom's shortest bond.", "The values with spin–orbit coupling rest on a further run, with no atom moved and the spins started along c. All the others leave it out.", "In our tests on five chlorides and bromides, the gap in r²SCAN with a U was up to 1.5 eV too narrow. We have tested no fluoride, whose gap may be several eV too narrow."], "caution": "Some of these results are doubtful; see the notes after them.", "values": {"magnetic_order": "antiferromagnetic", "kind_of_order_is_decided_in_this_method": true, "net_moment_μB_per_formula_unit": 0.0, "site_moments_μB": {"Ni": [1.75, -1.75]}, "with_spin_orbit": {"sizes_of_spin_moments_μB": {"Ni": 1.75}}, "without_it_on_the_same_k_points": {"sizes_of_spin_moments_μB": {"Ni": 1.75}}, "list_of_orders": [{"order": "the ground state's order (spins opposed in 2/3 of the Ni–Ni pairs at 5.21 Å and 1/3 at 5.63 Å)", "energy_meV_per_magnetic_atom": -4.2}, {"order": "spins opposed in none of the Ni–Ni pairs at 5.21 Å and all at 5.63 Å", "energy_meV_per_magnetic_atom": -2.7}, {"order": "spins opposed in 2/3 of the Ni–Ni pairs at 5.21 Å and 2/3 at 5.63 Å", "energy_meV_per_magnetic_atom": -0.9}, {"order": "parallel spins", "energy_meV_per_magnetic_atom": 0}]}, "structure": {"cell": {"a": 5.211, "c": 14.27}, "sites": [["Ni", "3a", 0, 0, 0], ["Te", "3b", 0, 0, 0.5], ["F", "18f", 0.0086, 0.3691, 0.7487]], "relaxed_in": "r²SCAN+U (U = 2.4 eV on Ni)", "starting_structure": "a calculated one from the Alexandria database"}, "ground_state": {"method": "r²SCAN+U", "program": "dft", "energy_above_hull_meV_per_atom": 108}, "notes_on_the_results": {"notes": ["By their coarse meshes of k-points, the list's energies can be several meV off.", "Spins are opposed in 2/3 of the Ni–Ni pairs at 5.21 Å and in 1/3 at 5.63 Å. The spins form alternating (101) layers, 4.3 Å apart.", "This is the lowest state found from five collinear starts. The list's distances and energies, per Ni, are from rougher runs with fewer k-points, on the structure relaxed from parallel spins. With the full k-points, and relaxed only where that promised a gain, this state lies 4.2 meV per Ni below parallel spins. Relaxing this order promised next to no gain, so its structure is the one to which the parallel start relaxed. The list leaves out the state without moments, which lies at +2811."]}}